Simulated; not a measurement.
{"formula": "CaSi2O5", "space_group": "C2/c", "property": "the elastic constants, and the bulk, shear and Young's moduli, in HSE06+D3", "method": {"name": "small strains in HSE06, starting from the crystal as relaxed in HSE06+D3", "program": "dft", "run_in": "HSE06+D3", "as_run": ["The DFT code strained the relaxed crystal in HSE06+D3. Its stresses are corrected for a coarse k-mesh by runs of r²SCAN+rVV10."], "by_quantity": ["bulk modulus: HSE06+D3, Hill's mean"], "in_general": "The crystal is relaxed in HSE06, with D3 dispersion if its ground state is in HSE06+D3 or has layers, chains or molecules, and strained slightly along each independent direction, in its magnetic order. Each cell's atoms are relaxed on a coarse k-mesh, and r²SCAN's change of stress on a fine one corrects for that, except in magnetic, correlated or nearly gapless insulators. The moduli are Hill's means at 0 K. The DFT code relaxes the crystal and each strained cell's atoms, and gives the stresses. Our own scripts combine them and fit the constants."}, "notes": ["The DFT code strained the relaxed crystal in HSE06+D3. Its stresses are corrected for a coarse k-mesh by runs of r²SCAN+rVV10."], "caution": "Some of these results are doubtful; see the notes after them.", "values": {"bulk_modulus_in_HSE06+D3_in_GPa": 187, "shear_modulus_in_HSE06+D3_in_GPa": 74, "Young's_modulus_in_HSE06+D3_in_GPa": 196}, "structure": {"cell": {"a": 6.293, "b": 8.334, "c": 6.516, "beta": 113.22}, "sites": [["Ca", "4e", 0, 0.3292, 0.25], ["Si", "4a", 0, 0, 0], ["Si", "4e", 0, 0.6861, 0.25], ["O", "4e", 0, 0.0597, 0.25], ["O", "8f", 0.097, 0.2001, 0.6037], ["O", "8f", 0.1975, 0.433, 0.9148]], "relaxed_in": "HSE06+D3", "starting_structure": "a guess that was made from an entry of the Crystallography Open Database, and that a learned potential may have relaxed"}, "notes_on_the_results": {"notes": ["Elastic constants in GPa (atoms relaxed under strains of about 1%, x along a and y in the plane of a and b): C₁₁ = 288, C₁₂ = 94.5, C₁₃ = 98.1, C₂₂ = 432, C₂₃ = 122, C₃₃ = 394, C₄₄ = 27.4, C₅₅ = 121, C₆₆ = 99.3, C₁₅ = 57.3, C₂₅ = 10.5, C₃₅ = −8.2, C₄₆ = 34.9.", "A polycrystal, by Hill's mean: bulk modulus 187 GPa, shear modulus 74.1 GPa, Young's modulus 196 GPa, Poisson's ratio 0.32. The crystal is so anisotropic that the mean is only a rough guide, since Reuss's and Voigt's bounds put the shear modulus between 45.4 and 103 GPa."]}, "run_times": {"this_calculation": ["r²SCAN+rVV10 relaxation in a fixed cell for the elastic constants, 9 runs (16 atoms, 120 k-points): from 6 s (4 steps) to 14 s (5 steps) on 16 vCPUs, summing to 94 s.", "HSE06+D3 relaxation in a fixed cell for the elastic constants, 8 runs (16 atoms, 3×3×3 k-mesh): from 7 s (2 steps) to 20 s (4 steps) on 16 vCPUs, summing to 96 s.", "r²SCAN+rVV10 single point for the elastic constants, 12 runs (16 atoms): from 6 s (3×3×3 k-mesh) to 14 s (120 k-points) on 4 vCPUs (AMD EPYC), summing to 1.9 min.", "r²SCAN+rVV10 single point for the elastic constants, 4 runs (16 atoms, 120 k-points): 5 to 6 s each on 16 vCPUs (Intel Xeon), summing to 22 s.", "Together these used 64 vCPU-minutes."]}}